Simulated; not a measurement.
{"layers_of": "CH3", "formula": "CH3", "series": "Only the coverage changes.", "face": "CoSi₂(111)", "about": "Part of a network of reactions for the thermal atomic layer deposition of CoSi2 on itself. The slab was cut from the crystal at rev-vdW-DF2's lattice (a = 5.349 Å), and is 10.7 Å thick, with its lowest 50% of atoms held and Si outermost. In rev-vdW-DF2 it had the lowest surface energy of 18 endings of 9 low-index faces that aren't polar, each in its smallest cell, at chemical potentials midway between those of the film's equilibria with its two neighbouring solids. In rev-vdW-DF2's tests of this slab with Cl, CO and an adatom, a finer k-mesh than the energies' moved an energy of adsorption by up to 0.02 eV (1.6%), a wider cell (where the site was the same) by 0.01 eV (1.2%), and more held layers by 0.09 eV (7.5%), where the percentages are of those energies' mean size.", "method": "Plane-wave PAW DFT in our DFT code. rev-vdW-DF2 made the structures and vibrations, from starts that learned potentials proposed, and r²SCAN+rVV10, optB88-vdW and RPBE are single points on those structures. optB88-vdW is close kin to rev-vdW-DF2, so their agreement shows little. RPBE has no dispersion, so it binds large fragments too weakly, to the slab and to each other. A star marks what is adsorbed. Energies are electronic, with no zero-point energy unless they say so. PET-MAD ran with D3 dispersion. The slab is Co36Si72, with its lowest 54 atoms held, in a cell of 1.12 nm² by 27.5 Å, with a dipole correction. Its k-mesh is 2×2 shifted for structures and 3×3 shifted for energies, which are extrapolated from a Gaussian smearing of 0.2 eV. Each energy had a search for lower electronic states. rev-vdW-DF2's also tested for a magnet, and the other methods have spin only where it found one. Each layer is the lowest that was found with every copy whole and touching the slab, and with no atom of the slab over about 1.8 Å from its site. It has to repeat with the cell, so an order that doesn't fit is missed. Copies may not come within bonding distance, of about 1.25 single bonds, except by metal, Si or B atoms, or as bare P. Nothing here tests a layer against breaking up, or against a compound of the film.", "known_errors": ["Against 9 binding energies of H, O and small molecules on Ru, Rh and Ir, derived from measurements, the mean absolute error was 0.33 eV (29% of the mean size) in rev-vdW-DF2, 0.49 (43%) in r²SCAN+rVV10, 0.33 (29%) in optB88-vdW and 0.29 (25%) in RPBE. In rev-vdW-DF2, all of them were too strong. RPBE's error is mostly that of NH₃ and two alkanes, which it binds too weakly or not at all. In rev-vdW-DF2, 7 differences between them of over 0.2 eV (0.61 on average) were 25% off, and 100% had the right sign. So rev-vdW-DF2 missed our pass mark (0.2 eV and 25%, with differences under 50% off and 85% right in sign). Trends between faces are barely tested. No measured case had a halogen, a precursor or a large ligand, or was on Mo or a compound.", "Against the 7 densest layers seen in vacuum on Ru and Rh, the mean absolute error was 0.10 of a layer (17% of the mean size) in rev-vdW-DF2, 0.14 (23%) in r²SCAN+rVV10, 0.10 (17%) in optB88-vdW and 0.08 (14%) in RPBE. Ours end where one more molecule binds by under 30 kT, partly at assumed temperatures, and Cl's and Br's were 56% and 31% too dense in rev-vdW-DF2, though slow sticking may limit the measured ones. Against 2 measured falls of binding with coverage on Ru, the mean absolute error was 0.18 eV (41% of the mean size) in rev-vdW-DF2, 0.15 (34%) in r²SCAN+rVV10, 0.18 (40%) in optB88-vdW and 0.07 (16%) in RPBE. So rev-vdW-DF2 met our pass mark (20% in the layers, and 0.2 eV and 50% in the falls). No measured case was of a large ligand, or on Mo or a compound.", "For 42 random fragments and faces, a search twice as long from another seed differed by 0.010 eV a copy on average over 216 counts (4% of their mean change with coverage), and 0.24 at worst, where no atom of the slab had moved by over 0.8 Å. Where one had, it was 0.037 eV a copy on average over 69 counts (11% of their mean change with coverage), and 0.23 at worst.", "In 54 random cases with no spin in the narrower cells, VASP's r²SCAN+rVV10 gave the changes in a copy's mean energy with coverage within 0.011 eV of this program's on average (2.4% of their mean size), and 0.05 eV at worst."], "search": "At each count the learned potential PET-MAD began 80 to 96 relaxations, of ordered and random arrangements and of changes to the lowest. Another learned potential also ranked the lowest, with short anneals. DFT relaxed up to 5 of each count, and a lower one may exist.", "reaction": "CH3(g) → CH3*", "how_to_read": "A further copy's energy is the mean for those added since the row before. Structures have z from the clean slab's highest atom, and leave out H. Distances between copies leave out H. Only the last listed copy vibrates, with everything else still, and it needn't be a typical one.", "clean_face_in_rev-vdW-DF2": {"sides_Å": [[11.35, 0.0], [-5.67, 9.83]], "repeats_of_its_smallest_cell": 9, "work_function_eV": 5.15, "highest_atoms_Å": "Si 0.03 2.17 -1.44; Si -1.86 5.44 -1.44; Si -3.75 8.72 -1.44; Si 3.81 2.17 -1.44; Si 1.92 5.44 -1.44; Si 0.03 8.72 -1.44; Si 7.59 2.17 -1.44; Si 5.70 5.44 -1.44; Si 3.81 8.72 -1.44; Co 1.92 1.08 -0.68; Co 0.03 4.35 -0.68; Co -1.86 7.63 -0.68; Co 5.70 1.08 -0.68; Co 3.81 4.35 -0.68; Co 1.92 7.63 -0.68; Co 9.48 1.08 -0.68; Co 7.59 4.35 -0.68; Co 5.70 7.63 -0.68; Si 11.37 -0.01 0.00; Si 9.48 3.26 0.00; Si 7.59 6.54 0.00; Si 3.80 -0.01 0.00; Si 1.91 3.26 0.00; Si 0.02 6.54 0.00; Si 7.59 -0.01 0.00; Si 5.70 3.26 0.00; Si 3.80 6.54 0.00"}, "layers": [{"copies": 1, "per_nm²": 0.9, "each_further_copy_eV": {"rev-vdW-DF2": -2.35, "r²SCAN+rVV10": -2.34, "optB88-vdW": -2.32, "RPBE": -1.9, "range": "0.45 eV, 20% of their mean size (0.03 eV without RPBE)", "signs": "agree"}, "in_rev-vdW-DF2": {"copies_by_their_bonds": {"C to 1 Si": 1}, "bonds_to_the_slab_Å": {"C–Si": "1.90"}, "mean_bader_charge_e": -0.59, "work_function_eV": 4.94, "largest_move_of_a_slab_atom_Å": 0.07, "the_last_copy's_wavenumbers_cm-1": "109 114 196 519 732 734 1200 1386 1386 2930 3020 3021", "structure_Å": "C 3.81 6.54 1.96"}}, {"copies": 4, "per_nm²": 3.6, "each_further_copy_eV": {"rev-vdW-DF2": -2.37, "r²SCAN+rVV10": -2.35, "optB88-vdW": -2.34, "RPBE": -1.88, "range": "0.49 eV, 22% of their mean size (0.03 eV without RPBE)", "signs": "agree"}, "mean_of_all_copies_eV": {"rev-vdW-DF2": -2.36, "r²SCAN+rVV10": -2.34, "optB88-vdW": -2.34, "RPBE": -1.89}, "in_rev-vdW-DF2": {"copies_by_their_bonds": {"C to 1 Si": 4}, "bonds_to_the_slab_Å": {"C–Si": "1.90 to 1.91"}, "to_the_nearest_other_copy_Å": "3.83", "mean_bader_charge_e": -0.61, "work_function_eV": 4.43, "largest_move_of_a_slab_atom_Å": 0.12, "the_last_copy's_wavenumbers_cm-1": "133 139 169 514 713 713 1194 1388 1389 2930 3018 3019", "structure_Å": "C 1.85 9.86 1.93; C 7.56 6.49 1.93; C 1.95 3.30 1.93; C 0.00 0.00 1.90"}}, {"copies": 6, "per_nm²": 5.4, "mean_of_all_copies_eV": {"rev-vdW-DF2": -2.42, "r²SCAN+rVV10": -2.46, "optB88-vdW": -2.35, "RPBE": -1.91}, "in_rev-vdW-DF2": {"copies_by_their_bonds": {"C to 1 Si": 6}, "bonds_to_the_slab_Å": {"C–Si": "1.89 to 1.90"}, "to_the_nearest_other_copy_Å": "3.71 to 3.83", "mean_bader_charge_e": -0.65, "work_function_eV": 4.23, "largest_move_of_a_slab_atom_Å": 0.92, "the_last_copy's_wavenumbers_cm-1": "132 143 205 527 724 741 1208 1389 1397 2939 3021 3034", "structure_Å": "C 4.46 0.38 1.82; C 0.58 6.82 1.81; C 4.44 6.90 1.84; C 6.36 3.71 1.83; C 8.26 0.38 1.84; C 0.76 0.42 1.82"}}, {"copies": 9, "per_nm²": 8.1, "mean_of_all_copies_eV": {"rev-vdW-DF2": -2.49, "r²SCAN+rVV10": -2.48, "optB88-vdW": -2.45, "RPBE": -1.95}, "in_rev-vdW-DF2": {"copies_by_their_bonds": {"C to 1 Si": 9}, "bonds_to_the_slab_Å": {"C–Si": "1.90"}, "to_the_nearest_other_copy_Å": "3.78", "mean_bader_charge_e": -0.65, "work_function_eV": 4.17, "largest_move_of_a_slab_atom_Å": 0.99, "the_last_copy's_wavenumbers_cm-1": "189 191 195 518 719 724 1203 1405 1407 2955 3033 3035", "structure_Å": "C 1.16 3.70 1.85; C -4.51 6.98 1.85; C 6.84 0.43 1.85; C 8.73 3.70 1.85; C 3.05 0.43 1.85; C 3.05 6.98 1.85; C -0.73 0.43 1.85; C 4.94 3.70 1.85; C -0.73 6.98 1.85"}}, {"copies": 10, "per_nm²": 9.0, "mean_of_all_copies_eV": {"rev-vdW-DF2": -2.28, "r²SCAN+rVV10": -2.25, "optB88-vdW": -2.24, "RPBE": -1.69}, "in_rev-vdW-DF2": {"copies_by_their_bonds": {"C to 1 Si": 9, "C to 1 Co": 1}, "bonds_to_the_slab_Å": {"C–Co": "2.04", "C–Si": "1.90 to 1.91"}, "to_the_nearest_other_copy_Å": "2.86 to 3.67", "mean_bader_charge_e": -0.61, "work_function_eV": 4.16, "largest_move_of_a_slab_atom_Å": 0.94, "the_last_copy_is_bonded": "C to 1 Co", "the_last_copy's_wavenumbers_cm-1": "308 312 433 585 725 727 1181 1449 1453 2993 3071 3075", "structure_Å": "C 1.22 3.66 1.82; C -1.23 6.63 1.85; C 10.67 0.39 1.82; C -4.43 7.09 1.83; C 4.88 3.56 1.83; C 3.14 0.37 1.81; C 8.88 3.61 1.84; C 3.75 6.57 1.85; C 6.88 1.03 1.85; C 1.28 8.00 1.59"}}, {"copies": 11, "per_nm²": 9.9, "mean_of_all_copies_eV": {"rev-vdW-DF2": -2.1, "r²SCAN+rVV10": -2.06, "optB88-vdW": -2.07, "RPBE": -1.48}, "in_rev-vdW-DF2": {"copies_by_their_bonds": {"C to 1 Si": 9, "C to 1 Co": 2}, "bonds_to_the_slab_Å": {"C–Co": "2.04 to 2.05", "C–Si": "1.89 to 1.91"}, "to_the_nearest_other_copy_Å": "2.82 to 3.21", "mean_bader_charge_e": -0.58, "work_function_eV": 4.17, "largest_move_of_a_slab_atom_Å": 0.86, "the_last_copy_is_bonded": "C to 1 Si", "the_last_copy's_wavenumbers_cm-1": "259 305 385 523 701 746 1200 1406 1409 2984 3049 3109", "structure_Å": "C 5.15 7.95 1.56; C -0.58 7.59 1.83; C 1.95 3.24 1.84; C 7.09 0.28 1.80; C -0.55 4.68 1.63; C 5.11 3.75 1.81; C -0.60 0.93 1.83; C 7.58 6.54 1.80; C 3.09 0.25 1.81; C 8.27 3.26 1.83; C 2.68 6.60 1.83"}}, {"copies": 13, "per_nm²": 11.7, "mean_of_all_copies_eV": {"rev-vdW-DF2": -1.67, "r²SCAN+rVV10": -1.6, "optB88-vdW": -1.63, "RPBE": -1.0}, "in_rev-vdW-DF2": {"copies_by_their_bonds": {"C to 1 Si": 9, "C to 1 Co": 3, "C to 1 Co and 1 Si; H to 1 Si": 1}, "bonds_to_the_slab_Å": {"C–Co": "1.98 to 2.06", "C–Si": "1.89 to 2.23", "H–Si": "1.71"}, "to_the_nearest_other_copy_Å": "2.72 to 2.88", "mean_bader_charge_e": -0.55, "work_function_eV": 4.03, "largest_move_of_a_slab_atom_Å": 1.55, "the_last_copy_is_bonded": "C to 1 Co and 1 Si; H to 1 Si", "the_last_copy's_wavenumbers_cm-1": "308 368 496 538 758 1039 1097 1412 1543 2385 2980 3155", "structure_Å": "C 5.31 7.95 1.76; C -0.51 7.55 1.79; C 1.93 3.03 1.84; C 7.68 0.14 1.82; C -0.38 4.71 1.60; C 5.32 4.24 1.78; C -0.50 0.99 1.82; C 7.74 6.48 1.74; C 2.77 -0.04 1.82; C 8.47 3.29 1.78; C 2.74 7.21 2.69; C 5.20 1.41 1.58; C 2.88 5.33 0.73"}}, {"copies": 14, "per_nm²": 12.6, "mean_of_all_copies_eV": {"rev-vdW-DF2": -1.42, "r²SCAN+rVV10": -1.38, "optB88-vdW": -1.35, "RPBE": -0.71}, "in_rev-vdW-DF2": {"copies_by_their_bonds": {"C to 1 Si": 6, "C to 1 Co and 1 Si; H to 1 Co": 6, "C to 1 Co": 2}, "bonds_to_the_slab_Å": {"C–Co": "2.04 to 2.19", "C–Si": "1.91 to 1.97", "H–Co": "1.82 to 1.84"}, "to_the_nearest_other_copy_Å": "2.63 to 2.76", "mean_bader_charge_e": -0.59, "work_function_eV": 3.62, "largest_move_of_a_slab_atom_Å": 0.42, "the_last_copy_is_bonded": "C to 1 Co", "the_last_copy's_wavenumbers_cm-1": "402 402 448 730 737 740 1221 1475 1476 3056 3129 3131", "structure_Å": "C 3.57 6.91 1.88; C 7.37 -0.37 1.89; C -0.63 3.70 1.33; C -1.59 9.40 2.05; C 4.85 4.54 1.26; C 2.12 3.74 2.05; C 7.57 4.36 1.59; C -2.26 6.63 1.26; C 0.42 6.55 1.88; C 5.42 1.97 1.33; C 5.17 9.78 2.06; C 8.78 1.92 1.26; C 6.57 7.42 1.33; C 1.90 1.09 1.60"}}, {"copies": 15, "per_nm²": 13.5, "mean_of_all_copies_eV": {"rev-vdW-DF2": -1.19, "r²SCAN+rVV10": -1.1, "optB88-vdW": -1.13, "RPBE": -0.49}, "in_rev-vdW-DF2": {"copies_by_their_bonds": {"C to 1 Co and 1 Si; H to 1 Co": 6, "C to 1 Si": 6, "C to 1 Co and 1 Si": 3}, "bonds_to_the_slab_Å": {"C–Co": "2.06 to 2.28", "C–Si": "1.85 to 2.10", "H–Co": "1.61 to 1.78"}, "to_the_nearest_other_copy_Å": "2.72 to 2.86", "mean_bader_charge_e": -0.63, "work_function_eV": 3.37, "largest_move_of_a_slab_atom_Å": 1.16, "the_last_copy_is_bonded": "C to 1 Si", "the_last_copy's_wavenumbers_cm-1": "253 315 378 437 766 813 1254 1427 1435 2940 2997 3053", "structure_Å": "C -1.28 7.91 1.44; C 4.25 1.14 1.28; C 0.46 1.13 1.29; C 1.99 3.28 2.03; C 0.69 9.39 2.88; C 4.48 9.36 2.87; C 7.83 5.52 1.27; C 5.77 3.29 2.03; C 4.04 5.52 1.27; C 0.27 5.52 1.27; C -1.78 3.28 2.03; C 2.47 7.91 1.45; C 8.04 1.13 1.29; C 6.29 7.90 1.44; C -3.08 9.38 2.87"}}], "denser_layers": "The search stopped once further copies bound over 3.5 eV more weakly than a lone one on PET-MAD. Beyond 11 in the cell further copies are unbound against CH3(g) in every method, so those rows are forced packings. A real layer may saturate well before that, or take up more by rebuilding the face further.", "unevenness": "In rev-vdW-DF2 these counts lie above patches of a thinner and a denser layer: 4 (0.49 eV a cell), 6 (0.42 eV a cell). Either the copies gather into islands, or the denser layer rebuilds the face, or the cell or the search missed a lower arrangement.", "lower_structures": ["In rev-vdW-DF2, with 13 in the cell, a start in which one of the slab's atoms left its site ended 2.96 eV a cell lower, so that layer is at best metastable.", "In rev-vdW-DF2, with 14 in the cell, a start in which one of the slab's atoms left its site ended 1.13 eV a cell lower, so that layer is at best metastable.", "In rev-vdW-DF2, with 15 in the cell, a start in which one of the slab's atoms left its site ended 12.48 eV a cell lower, so that layer is at best metastable."], "whether_the_methods_agree_on_further_copies": {"margin_eV": 0.05, "on_each_member's_sign": {"agree": 2, "disagree": 0}, "on_each_pair's_order": {"agree": 0, "disagree": 0, "too_close_to_tell": 1}}, "doubts": ["Some of these results are doubtful; see the notes after them."], "notes_on_the_results": {"doubts": ["With 6, 9, 10, 11, 13, 15 in the cell, atoms of the slab move by up to 1.6 Å, which the listed structures don't show. So those energies include a lifting of atoms or a rebuilding of the face, which wasn't searched for itself. They can lie several eV a cell above the lowest, so no further copy's energy is listed between such a row and the next.", "With 6, 9, 10, 11, 13 in the cell, the slab's top atoms have slid sideways together, by up to 0.9 Å. Whether a thicker slab would do so wasn't tested."]}, "run_times": ["a search for a fragment's layers with the learned potential PET-MAD (168 atoms): 4,833 s on 16 vCPUs (AMD EPYC).", "anneals by molecular dynamics, and relaxations with a learned potential, and not DFT, 9 runs (112 to 168 atoms): 96 to 140 s each on one shared H100.", "relaxations with a learned potential, and not DFT, 9 runs (112 to 168 atoms): 1 to 7 s each on one shared H100.", "rev-vdW-DF2 relaxation of a slab in our DFT code, 34 runs (108 to 168 atoms): 32 to 630 s each on 16 vCPUs (AMD EPYC).", "rev-vdW-DF2 single point on a slab in our DFT code, with a search for lower electronic states, 11 runs (108 to 168 atoms): 19 to 408 s each on 16 vCPUs (AMD EPYC).", "r²SCAN+rVV10 single point on a slab in our DFT code, with a search for lower electronic states, 10 runs (108 to 168 atoms): 115 to 192 s each on 16 vCPUs (AMD EPYC).", "optB88-vdW single point on a slab in our DFT code, with a search for lower electronic states, 10 runs (108 to 168 atoms): 45 to 62 s each on 16 vCPUs (AMD EPYC).", "RPBE single point on a slab in our DFT code, with a search for lower electronic states, 10 runs (108 to 168 atoms): 34 to 51 s each on 16 vCPUs (AMD EPYC).", "rev-vdW-DF2 force constants of an adsorbate by finite differences in our DFT code, 9 runs (112 to 168 atoms): 290 to 479 s each on 16 vCPUs (AMD EPYC)."]}